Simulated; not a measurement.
{"formula": "Ti3Rh3Ga2", "space_group": "R3m", "property": "relaxed structure and formation energy", "method": {"name": "r²SCAN", "program": "dft", "known_error": "On alloys and other crystals with few anions or none in our tests, it missed measured formation enthalpies by 0.05 eV per atom and volumes by 1.5% on average. Its competing phases and elements may have used any of our builds. Put on one zero, their energies agreed within 0.13 meV per atom in nine of ten, but about one magnetic run in fifty ended in another state."}, "notes": ["A learned potential took the relaxation's first steps, and DFT finished it. No distortion of lower symmetry was looked for, except any that an order of spins or orbitals brings, so the crystal may be unstable against one.", "The hull is built from a list of measured and predicted phases of these elements, in the same method. Most of those were relaxed by a learned potential and then loosely by DFT, which in a few left the potential's cell as it was.", "In our tests the cohesive energies of 22 transition metals missed by 0.4 eV per atom on average, and a compound carries its elements' errors in proportion.", "The states at the Fermi level are averaged over about 0.1 eV.", "A label such as Ti1 counts that element's sites, in the structure's order.", "The formation energy is relative to ω-Ti (lower in r²SCAN than its usual form), fcc Rh and α-Ga.", "Our list of phases has no other structure of this formula, so none was compared.", "r²SCAN can give a metal moments that are too large, or that the real one lacks, and can choose the wrong order."], "caution": "Some of these results are doubtful; see the notes after them.", "values": {"formation_energy_eV_per_atom": -0.811, "energy_above_hull_meV_per_atom": 15, "cohesive_energy_eV_per_atom": 5.32, "band_gap_eV": 0.0, "states_at_fermi_level_per_eV_per_atom": 0.15, "unenhanced_sommerfeld_coefficient_mJ_per_K2_per_mol_of_atoms": 0.35, "density_g_per_cm3": 8.49, "volume_Å3_per_atom": 14.47, "magnetic_order": "ferromagnetic", "kind_of_order_is_decided_in_this_method": false, "net_moment_μB_per_formula_unit": 2.94, "dimensions_of_bonding": 3, "is_polar": true, "nearest_neighbours_Å": {"Rh–Ga": 2.61, "Ti–Rh": 2.61, "Ti–Ga": 2.67}, "neighbours": {"Ti1": "7 Rh (1 at 2.61, 3 at 2.64 and 3 at 2.66 Å), 1 Ti at 2.70 Å and 6 Ga (3 at 3.02 and 3 at 3.07 Å)", "Ti2": "4 Ga (3 at 2.67 and 1 at 2.73 Å), 4 Ti (3 at 2.68 and 1 at 2.70 Å) and 6 Rh (3 at 3.07 and 3 at 3.09 Å)", "Ti3": "5 Rh (1 at 2.63, 3 at 2.64 and 1 at 2.74 Å), 3 Ti at 2.68 Å and 6 Ga (3 at 3.06 and 3 at 3.13 Å)", "Rh1": "4 Ga (1 at 2.61 and 3 at 2.65 Å), 7 Ti (3 at 2.66, 1 at 2.74 and 3 at 3.07 Å) and 3 Rh at 3.05 Å", "Rh2": "4 Ga (1 at 2.61 and 3 at 2.65 Å), 4 Ti (1 at 2.63 and 3 at 2.64 Å) and 6 Rh (3 at 3.05 and 3 at 3.07 Å)", "Rh3": "7 Ti (1 at 2.61, 3 at 2.64 and 3 at 3.09 Å), 4 Ga (3 at 2.66 and 1 at 2.73 Å) and 3 Rh at 3.07 Å", "Ga1": "7 Rh (1 at 2.61, 3 at 2.65 and 3 at 2.66 Å) and 7 Ti (1 at 2.73, 3 at 3.02 and 3 at 3.06 Å)", "Ga2": "5 Rh (1 at 2.61, 3 at 2.65 and 1 at 2.73 Å) and 9 Ti (3 at 2.67, 3 at 3.07 and 3 at 3.13 Å)"}, "lowest_mixture_of_other_formulas": [{"formula": "Rh2TiGa", "space_group": "I4/mmm", "share_of_atoms": 0.679, "formation_energy_eV_per_atom": -0.951, "structure_is_from": "OQMD"}, {"formula": "Ti5Ga3", "space_group": "I4/mcm", "share_of_atoms": 0.214, "formation_energy_eV_per_atom": -0.507, "structure_is_from": "the Materials Project"}, {"formula": "Ti2Rh", "space_group": "I4/mmm", "share_of_atoms": 0.107, "formation_energy_eV_per_atom": -0.667, "structure_is_from": "the Materials Project"}], "energy_above_that_mixture_meV_per_atom": 15}, "structure": {"cell": {"a": 4.332, "c": 21.368}, "sites": [["Ti", "3a", 0, 0, 0], ["Ti", "3a", 0, 0, 0.1264], ["Ti", "3a", 0, 0, 0.5046], ["Rh", "3a", 0, 0, 0.3762], ["Rh", "3a", 0, 0, 0.6276], ["Rh", "3a", 0, 0, 0.8777], ["Ga", "3a", 0, 0, 0.254], ["Ga", "3a", 0, 0, 0.7499]], "relaxed_in": "r²SCAN", "before_relaxation": {"source": "a calculated one from the Alexandria database", "space_group": "R3m", "cell": {"a": 4.362, "c": 21.491}, "sites": [["Ti", "3a", 0, 0, 0], ["Ti", "3a", 0, 0, 0.1266], ["Ti", "3a", 0, 0, 0.5044], ["Rh", "3a", 0, 0, 0.3775], ["Rh", "3a", 0, 0, 0.6281], ["Rh", "3a", 0, 0, 0.8768], ["Ga", "3a", 0, 0, 0.254], ["Ga", "3a", 0, 0, 0.7504]]}}, "notes_on_the_results": {"notes": ["The magnetic order is undecided, since the lowest states are too close to rank with confidence.", "It has no gap, as the valence and conduction bands overlap, by at least 0.23 eV."]}, "run_times": {"relaxation_and_ground_state": ["The learned potential PET-MAD, first guess at the structure, which DFT may not use (8 atoms): 11 s on 4 vCPUs (AMD EPYC).", "r²SCAN single point, 6 runs: from 10 s (8 atoms, 256 k-points, light settings) to 30 s (16 atoms, 128 k-points, spin-polarised, light settings) on 4 vCPUs (AMD EPYC), summing to 1.9 min.", "r²SCAN single point, 8 runs (spin-polarised): from 13 s (8 atoms, 864 k-points) to 71 s (32 atoms, 256 k-points) on 16 vCPUs (AMD EPYC), summing to 3.5 min.", "r²SCAN relaxation, 2 runs (spin-polarised): 15 s (8 atoms, 392 k-points, 6 steps) and 58 s (32 atoms, 80 k-points, 5 steps) on 16 vCPUs (AMD EPYC).", "r²SCAN single point with band energies, 3 runs (8 atoms, 1,024 k-points, spin-polarised): from 18 s (bands at 19 k-points) to 33 s (bands at 664 k-points) on 16 vCPUs (AMD EPYC), summing to 77 s.", "Together these used 1.8 vCPU-hours."]}}